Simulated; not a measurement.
{"formula": "Mn2Si4O11", "space_group": "P-1", "property": "relaxed structure and formation energy", "method": {"name": "r²SCAN+U (U = 1.7 eV on Mn)", "program": "dft", "known_error": "On oxides and halides with a U in our tests, it missed measured formation enthalpies by 0.03 eV per atom and volumes by 1% on average. Its competing phases and elements may have used any of our builds. Put on one zero, their energies agreed within 0.13 meV per atom in nine of ten, but about one magnetic run in fifty ended in another state."}, "notes": ["A learned potential took the relaxation's first steps, and DFT finished it. No distortion of lower symmetry was looked for, except any that an order of spins or orbitals brings, so the crystal may be unstable against one.", "The hull is built from a list of measured and predicted phases of these elements, in the same method. Most of those were relaxed by a learned potential and then loosely by DFT, which in a few left the potential's cell as it was.", "The energies of the metals with a U, and of O₂, F₂ and Cl₂, each have a shift that is fitted to measured formation enthalpies.", "A label such as Mn1 counts that element's sites, in the structure's order.", "The formation energy is relative to Mn's fitted energy, diamond Si and O₂'s fitted energy.", "In our tests on oxides, the gap in r²SCAN with a U missed measured ones by 0.5 eV on average, and was about as often too wide as too narrow.", "r²SCAN+U can choose the wrong magnetic order, or give one to a crystal that really has none."], "caution": "Some of these results are doubtful; see the notes after them.", "values": {"formation_energy_eV_per_atom": -2.72, "energy_above_hull_meV_per_atom": 80, "band_gap_eV": 2.26, "gap_is_direct": false, "least_direct_gap_eV": 2.35, "density_g_per_cm3": 3.37, "volume_Å3_per_atom": 11.53, "magnetic_order": "ferrimagnetic", "kind_of_order_is_decided_in_this_method": true, "net_moment_μB_per_formula_unit": 0.0, "dimensions_of_bonding": 3, "is_polar": false, "nearest_neighbours_Å": {"Si–O": 1.59, "Mn–O": 1.8}, "neighbours": {"Mn1 and Mn2": "5 O (4 at 1.80 to 2.03 and 1 at 2.32 to 2.35 Å) [distorted MnO₅ square pyramid; more O from 2.65 Å]", "Si1, Si2, Si3 and Si4": "4 O at 1.59 to 1.67 Å [SiO₄ tetrahedron, angles 104 to 117°]", "O1, O2, O6, O9 and O10": "2 Si at 1.59 to 1.63 Å (131 to 145° apart)", "O3 and O11": "1 Si at 1.66 to 1.67 Å and 2 Mn at 1.96 to 2.03 Å", "O4 and O8": "1 Si at 1.63 Å and 2 Mn (1 at 1.93 to 1.95 and 1 at 2.32 to 2.35 Å)", "O5 and O7": "1 Si at 1.59 to 1.62 Å and 1 Mn at 1.80 to 1.81 Å (Si–O–Mn 133 to 156°)"}, "shortest_distances_of_other_pairs_Å": {"Si–Si": 2.95, "Mn–Mn": 3.09, "Mn–Si": 3.12}, "lowest_mixture_of_other_formulas": [{"formula": "SiO2", "space_group": "P3_221", "share_of_atoms": 0.662, "formation_energy_eV_per_atom": -3.12, "structure_is_from": "the Materials Project"}, {"formula": "Mn7SiO12", "space_group": "I4_1/acd", "share_of_atoms": 0.294, "formation_energy_eV_per_atom": -2.225}, {"formula": "MnO2", "space_group": "P4_2/mnm", "share_of_atoms": 0.044, "formation_energy_eV_per_atom": -1.836, "structure_is_from": "the Materials Project"}], "energy_above_that_mixture_meV_per_atom": 80}, "structure": {"cell": {"a": 7.099, "b": 7.491, "c": 8.339, "alpha": 97.35, "beta": 104.09, "gamma": 110.37}, "sites": [["Mn", "2i", 0.1339, 0.3731, 0.1092], ["Mn", "2i", 0.3542, 0.6256, 0.8913], ["Si", "2i", 0.0584, 0.7991, 0.2879], ["Si", "2i", 0.2189, 0.0176, 0.8897], ["Si", "2i", 0.2283, 0.3778, 0.521], ["Si", "2i", 0.4867, 0.7956, 0.294], ["O", "2i", 0.0018, 0.9697, 0.2116], ["O", "2i", 0.0095, 0.233, 0.5455], ["O", "2i", 0.0795, 0.4016, 0.8695], ["O", "2i", 0.1556, 0.8047, 0.9365], ["O", "2i", 0.1915, 0.4252, 0.3378], ["O", "2i", 0.3067, 0.8561, 0.3363], ["O", "2i", 0.3224, 0.5776, 0.6671], ["O", "2i", 0.3459, 0.2105, 0.0479], ["O", "2i", 0.3675, 0.0256, 0.7687], ["O", "2i", 0.3815, 0.257, 0.5479], ["O", "2i", 0.3849, 0.6057, 0.1281]], "relaxed_in": "r²SCAN+U (U = 1.7 eV on Mn)", "before_relaxation": {"source": "a calculated one from the Materials Project", "space_group": "P-1", "cell": {"a": 7.092, "b": 7.477, "c": 8.325, "alpha": 97.46, "beta": 104.03, "gamma": 110.32}, "sites": [["Mn", "2i", 0.1349, 0.3731, 0.108], ["Mn", "2i", 0.3542, 0.6254, 0.8909], ["Si", "2i", 0.0583, 0.8003, 0.2885], ["Si", "2i", 0.2191, 0.0163, 0.8906], ["Si", "2i", 0.2278, 0.3764, 0.5198], ["Si", "2i", 0.4868, 0.7967, 0.2938], ["O", "2i", 0.0013, 0.9707, 0.2117], ["O", "2i", 0.0086, 0.2317, 0.5439], ["O", "2i", 0.0803, 0.401, 0.8687], ["O", "2i", 0.1554, 0.8031, 0.9374], ["O", "2i", 0.193, 0.4238, 0.3362], ["O", "2i", 0.3065, 0.8567, 0.3366], ["O", "2i", 0.3205, 0.5768, 0.6665], ["O", "2i", 0.3462, 0.2103, 0.0493], ["O", "2i", 0.3682, 0.0244, 0.7697], ["O", "2i", 0.3811, 0.2557, 0.548], ["O", "2i", 0.3857, 0.6061, 0.1278]]}}, "notes_on_the_results": {"notes": ["Through its 5 O, each Mn shares an edge with 1 Mn, and corners with 2 Mn (Mn–O–Mn 109 to 115°) and 5 Si. Through their 4 O, Si1 and Si4 each share corners with 2 Mn and 3 Si (Si–O–Si 131 to 145°). Through its 4 O, Si2 shares corners with 4 Mn and 2 Si (Si–O–Si 132 to 133°). Through its 4 O, Si3 shares corners with 2 Mn and 2 Si (Si–O–Si 131 to 136°).", "No other structure of this formula was found to lie lower.", "Its opposed Mn moments are equal, as in an antiferromagnet, and it counts as ferrimagnetic only because no symmetry relates their sites.", "Occupations of the d shells' natural orbitals, out of 1 for each spin, with U = 1.7 eV on Mn: Mn1, majority 1.00 × 2, 0.99, 0.98, 0.43 and minority 0.25, 0.11, 0.10, 0.07, 0.05; Mn2, majority 1.00 × 2, 0.99, 0.98, 0.43 and minority 0.25, 0.11, 0.10, 0.09, 0.05.", "The electrons with a U may settle in several states, and this is the lowest that a search found in this cell.", "The band gap runs from the top of the valence bands at the zone-boundary point k = (0, 0.5, 0) in the spin of the negative moments to the bottom of the conduction bands at the zone-boundary point k = (0, 0, 0.5) in the other. The least direct gap within one spin lies at the zone-boundary point k = (0, 0.5, −0.5). Here k is in the reciprocal axes of the conventional cell."]}, "run_times": {"relaxation_and_ground_state": ["The learned potential PET-OMat, first guess at the structure, which DFT may not use (34 atoms): 17 s on 4 vCPUs (AMD EPYC).", "r²SCAN+U single point, 48 runs (spin-polarised): from 7 s (34 atoms, 12 k-points, light settings) to 68 s (68 atoms, 48 k-points) on 16 vCPUs, summing to 16 min.", "r²SCAN+U search for the lowest filling of the orbitals, 2 runs (34 atoms, 8 k-points, spin-polarised, light settings): 17 to 51 s each on 4 vCPUs (AMD EPYC).", "r²SCAN+U relaxation, 3 runs (spin-polarised, 6 steps): from 32 s (34 atoms, 36 k-points) to 2.2 min (68 atoms, 48 k-points) on 16 vCPUs (AMD EPYC), summing to 3.9 min.", "r²SCAN+U single point with band energies, 3 runs (34 atoms, 96 k-points, spin-polarised): from 39 s (bands at 15 k-points) to 68 s (bands at 66 k-points) on 16 vCPUs (AMD EPYC), summing to 2.8 min.", "Together these used 6.0 vCPU-hours."]}}